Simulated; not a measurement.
{"formula": "K2ZnGeS4", "space_group": "I-4", "property": "effective masses", "method": {"name": "r²SCAN+rVV10 without spin–orbit coupling or phonons, as the bare bands' conductivity masses, averaged over each edge's carriers at 300 K", "program": "The DFT code and BoltzTraP2 26.3.1", "known_error": "In our tests against HSE06 with spin–orbit coupling, r²SCAN's mean masses were 8% off for the electrons of 12 semiconductors and 13% off for the holes of nine, which were mostly too light."}, "notes": ["A carrier's mass is the harmonic mean over directions.", "The distance to the next band is the least at one k-point, among the states within 0.1 eV of the edge.", "The remaining notes are on the crystal's structure and ground state.", "The gap in r²SCAN+rVV10 is typically 20 to 30% too narrow, by our tests."], "structure": {"cell": {"a": 6.957, "c": 8.105}, "sites": [["K", "2a", 0, 0, 0], ["K", "2c", 0, 0.5, 0.25], ["Zn", "2b", 0, 0, 0.5], ["Ge", "2d", 0, 0.5, 0.75], ["S", "8g", 0.1519, 0.2677, 0.6134]], "relaxed_in": "r²SCAN+rVV10", "starting_structure": "a calculated one, made by putting other elements into a structure from the Materials Project or the Crystallography Open Database and relaxing it with the learned potential PET-OMat"}, "values": {"electron_mass_mₑ": 0.48, "electron_masses_by_direction_mₑ": {"in the ab plane": 0.46, "along c": 0.54}, "electron_density_of_states_mass_mₑ": 0.45, "effective_density_of_conduction_states_at_300_K_per_cm3": 7.7e+18, "conduction_bottom_at": "Γ", "distance_to_the_next_conduction_band_eV": 1.3, "hole_mass_mₑ": 1.0, "hole_masses_by_direction_mₑ": {"in the ab plane": 1.4, "along c": 0.66}, "hole_density_of_states_mass_mₑ": 1.0, "effective_density_of_valence_states_at_300_K_per_cm3": 2.6e+19, "valence_top_at": "Γ", "distance_to_the_next_valence_band_eV": 0.58}, "ground_state": {"method": "r²SCAN+rVV10", "program": "dft", "energy_above_hull_meV_per_atom": 23, "magnetic_order": "none"}, "notes_on_the_results": {"notes": ["The remaining notes are on the crystal's structure and ground state.", "The crystal's relaxation began in space group C2 with 8 atoms in the primitive cell, and ended within 0.03 Å of the higher symmetry of space group I-4."]}, "run_times": {"this_property": ["r²SCAN+rVV10 single point with band energies, 5 runs (8 atoms, 60 k-points): from 6 s (bands at 154 k-points) to 23 s (bands at 320 k-points) on 16 vCPUs, summing to 72 s.", "BoltzTraP2, band interpolation and Boltzmann transport (8 atoms, 3 bands, 368 irreducible k-points): 6 s on 4 vCPUs (AMD EPYC).", "Together these used 20 vCPU-minutes."]}}